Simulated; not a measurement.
{"formula": "Fe12N5", "space_group": "P-31m", "property": "magnetic ground state among collinear orders", "method": {"name": "r²SCAN", "program": "dft", "known_error": "On metals of V to Ni other than oxides and halides in our tests, it told rightly whether a magnet has a net moment or is an antiferromagnet in 82 of 96, made strong magnets' net moments 14% too large on average, and gave moments to 13 of 22 that have no magnetic order. Its competing phases and elements may have used any of our builds. Put on one zero, their energies agreed within 0.13 meV per atom in nine of ten, but about one magnetic run in fifty ended in another state."}, "notes": ["The moments are spins alone, and a site's is that within a sphere whose radius is about 0.4 of its atom's shortest bond.", "A label such as Fe1 counts that element's sites, in the structure's order.", "Moments that are too large can reverse the polarisation's sign, as they do in iron.", "In our tests r²SCAN made most magnetic metals' net moments too large, a few by over half. A weak moment can be several times too large, and even a large one may not be real."], "caution": "Some of these results are doubtful; see the notes after them.", "structure": {"cell": {"a": 9.592, "c": 4.364}, "sites": [["Fe", "6k", 0.1741, 0, 0.2385], ["Fe", "6k", 0.3315, 0, 0.7646], ["Fe", "12l", 0.1792, 0.5114, 0.2465], ["N", "1a", 0, 0, 0], ["N", "3f", 0.5, 0, 0], ["N", "6j", 0.168, 0.832, 0.5]], "relaxed_in": "r²SCAN", "starting_structure": "a calculated one from the Open Quantum Materials Database"}, "values": {"magnetic_order": "ferrimagnetic", "kind_of_order_is_decided_in_this_method": false, "net_moment_μB_per_formula_unit": 16.8, "magnetisation_T": 1.13, "site_moments_μB": {"Fe1": [2.5, -2.45], "Fe2": [2.76, -2.4], "Fe3": 2.65}, "spin_polarisation_at_fermi_level_percent": -7, "list_of_orders": [{"order": "spins opposed in none of the Fe3–Fe3 pairs at 2.59 Å, 2/3 of the Fe1–Fe1 pairs at 2.62 Å, 2/3 of the Fe2–Fe3 pairs at 2.74 Å, 2/3 of the Fe3–Fe3 pairs at 3.00 Å, 2/3 of the bridged Fe2–Fe2 pairs at 3.86 Å, 2/3 at 3.96 Å and none of the Fe1–Fe1 pairs at 3.96 Å", "energy_meV_per_magnetic_atom": -22}, {"order": "spins opposed in none of the Fe3–Fe3 pairs at 2.59 Å, all of the Fe1–Fe1 pairs at 2.62 Å, half of the Fe2–Fe3 pairs at 2.74 Å, all of the Fe3–Fe3 pairs at 3.00 Å, all of the bridged Fe2–Fe2 pairs at 3.86 Å, all at 3.96 Å and all of the Fe1–Fe1 pairs at 3.96 Å", "energy_meV_per_magnetic_atom": -19.9}, {"order": "spins opposed in none of the Fe3–Fe3 pairs at 2.59 Å, none of the Fe1–Fe1 pairs at 2.62 Å, all of the Fe2–Fe3 pairs at 2.74 Å, none of the Fe3–Fe3 pairs at 3.00 Å, none of the bridged Fe2–Fe2 pairs at 3.86 Å, none at 3.96 Å and none of the Fe1–Fe1 pairs at 3.96 Å", "energy_meV_per_magnetic_atom": -19.3}, {"order": "the ground state's order (spins opposed in none of the Fe3–Fe3 pairs at 2.59 Å, all of the Fe1–Fe1 pairs at 2.62 Å, half of the Fe2–Fe3 pairs at 2.74 Å, none of the Fe3–Fe3 pairs at 3.00 Å, all of the bridged Fe2–Fe2 pairs at 3.86 Å, all at 3.96 Å and all of the Fe1–Fe1 pairs at 3.96 Å)", "energy_meV_per_magnetic_atom": -18.5}, {"order": "parallel spins", "energy_meV_per_magnetic_atom": 0}, {"order": "spins opposed in 1/3 of the Fe3–Fe3 pairs at 2.59 Å, all of the Fe1–Fe1 pairs at 2.62 Å, none of the Fe2–Fe3 pairs at 2.74 Å, none of the Fe3–Fe3 pairs at 3.00 Å, all of the bridged Fe2–Fe2 pairs at 3.86 Å, all at 3.96 Å and all of the Fe1–Fe1 pairs at 3.96 Å", "energy_meV_per_magnetic_atom": 82}]}, "ground_state": {"method": "r²SCAN", "program": "dft", "energy_above_hull_meV_per_atom": 94}, "notes_on_the_results": {"notes": ["By their coarse meshes of k-points, the list's energies can be several meV off.", "The polarisation is averaged over about 0.1 eV, and is negative since it favours the minority spin.", "The magnetic order is undecided, since the runs disagree on how the lowest states rank. One of them has a net moment of 11.8 μB per formula unit, and the values are for another. Spins are parallel out to 2.62 Å, and opposed in all of the Fe1–Fe1 pairs at 2.67 Å and in none of the Fe3–Fe3 pairs at 2.67 Å. The pairs that N bridges at over 140° are Fe–N–Fe at 3.83 Å (180°), all opposed; Fe–N–Fe at 3.92 Å (175 to 180°), 5/7 opposed; and Fe–N–Fe at 3.97 Å (180°), all parallel.", "No state is clearly lower than this one, of those found from 84 collinear starts. The list's distances and energies, per Fe, are from rougher runs with fewer k-points, on the structure relaxed from parallel spins. With the two compared states relaxed and with the full k-points, this state lies 39 meV per Fe below parallel spins. The list leaves out further states, from −16.9 up.", "In its magnetic order, a distortion shifts atoms by up to 0.09 Å, which is averaged out in the structure that is given. Before that averaging, half of Fe2 has 3 N (1 at 1.86 and 2 at 1.93 Å) and half has 3 N (1 at 1.97 and 2 at 2.00 Å); half of Fe1 has 3 N (1 at 1.95 and 2 at 1.96 Å) and half has 3 N (2 at 1.95 and 1 at 1.99 Å); half of Fe3 has 2 N at 1.96 and 2.00 Å and half has 2 N at 1.97 and 1.99 Å."]}}